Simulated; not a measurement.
{"formula": "Mg5TiRh6", "space_group": "Cmmm", "property": "Bader charges", "method": {"name": "r²SCAN, with Bader's analysis of the density", "program": "our DFT code", "known_error": "In our tests on over 100 crystals, our DFT code's and VASP's mean charges of an element differed by 0.01 e in the median, and by about 0.3 e at most, in perchlorates, where our DFT code's match a calculation with all the electrons."}, "notes": ["Sites are numbered by element in the order of the structure's list, and are given only where an element's atoms differ by 0.05 e or more.", "A Bader charge is not an oxidation state: in a salt it's usually smaller, and in an alloy it also counts how the atoms share the space.", "Our own script averages the atoms' charges, and gives any maximum of the density on a bond between two like atoms of a non-metal or metalloid to those atoms.", "Electrons between the atoms, as in an electride, count as an atom's unless the density has a maximum there."], "structure": {"cell": {"a": 4.362, "b": 13.04, "c": 6.186}, "sites": [["Mg", "2a", 0, 0, 0], ["Mg", "4i", 0, 0.3328, 0], ["Mg", "4j", 0, 0.3304, 0.5], ["Ti", "2d", 0, 0, 0.5], ["Rh", "4l", 0, 0.5, 0.2587], ["Rh", "8n", 0, 0.1621, 0.255]], "relaxed_in": "r²SCAN", "starting_structure": "a calculated one from the Alexandria database"}, "values": {"mean_charges_e": {"Mg": 1.58, "Ti": 1.52, "Rh": -1.57}, "charges_of_unlike_sites_e": {"Rh1": -1.46, "Rh2": -1.63}, "mean_basin_volumes_Å3": {"Mg": 5.1, "Ti": 9.3, "Rh": 23.5}}, "ground_state": {"method": "r²SCAN", "program": "our DFT code", "energy_above_hull_meV_per_atom": 0, "magnetic_order": "none"}, "run_times": {"this_property": ["Our DFT code, r²SCAN single point with Bader charges (12 atoms, 480 k-points): 30 s on 4 vCPUs (AMD EPYC)."]}}